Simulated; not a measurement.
{"material": "amorphous Ti₀.₆Hf₀.₄O₁.₄₅N₀.₃₆ on 4H-SiC", "family": "amorphous insulators on GaN and silicon carbide", "design": {"channel": "4H-SiC", "host": "Ti", "guest": "Hf", "share": 0.4, "nitrogen": 0.2}, "what": "one periodic stack of amorphous Ti₀.₆Hf₀.₄O₁.₄₅N₀.₃₆ and 4H-SiC(0001), with two interfaces", "formula": "Hf14Ti21C120H24N14O61Si120", "method": "Quenched from the melt with the learned potential PET-MAD, and partly relaxed in r²SCAN with the channel's inner planes held. The barriers use this stack's line-up, HSE06 edges for the channel, and dielectric-dependent PBE0 edges for the vibrating glass. The channel is two mirrored halves, whose backs are capped with hydrogen and face each other across a gap.", "check_against_measurements": {"summary": "Barriers for holes were compared with 18 photoemission values from three groups, mostly of simple oxides on GaN. A change of insulator within one group's values was 0.63 eV off, against 1.03 eV for predicting no change, but among the metal oxides alone it was hardly better than predicting no change. Barriers for electrons failed the same check (1.6 eV off, no better than no change), and oxynitrides, the interface's own dipole and the other properties are unchecked.", "properties": {"barrier for holes": {"bar": "missed, with an error in a change of 0.63 eV, where 0.5 was allowed and predicting no change gives 1.03", "least_change_taken_as_resolved": "0.65 eV"}}, "failed": {"barrier for electrons": "an error in a change of 1.63 eV, against a bar of 0.50 and 1.60 for predicting no change"}}, "known_limit": "Against 12 measured cases on GaN and SiC, ten of this method's conduction edges were within about 0.8 eV, as often high as low. MgO's was about 3 eV too low, and that of an oxide of Al and Ti 1.5 eV too high. So a change in the barrier for electrons between insulators was no better than predicting none.", "caveats": ["By our own rule, a cell is partly crystallised if its cations' strongest Bragg peak is over half a perfect crystal's. Glassy ones have 0.15 to 0.4 of it, and some lie between.", "The hybrid's gaps of these glasses can miss those of real films by about 2 eV either way. Silica's is 9.9 eV against a measured 8.9 (Afanas'ev and Stesmans, 2000), and MgO's barriers on GaN are 2.3 eV for holes and 0.1 for electrons, against a measured 1.2 and 2.8 (Supardan and colleagues, 2019)."], "quench_ps": 13.8, "partly_crystallised": false, "strongest_bragg_peak_of_the_cations": 0.276, "barriers_ev": {"electrons": -0.853, "holes": 1.304}, "r2scan_gap_at_one_k_point_ev": 1.71, "largest_force_left_ev_angstrom": 0.094, "structure_from_learned_potential": {"lattice_angstrom": [[9.228, 5.328, 0.0], [-9.228, 5.328, 0.0], [0.0, 0.0, 43.394]], "sites_fractional": [["Si", 0.9939, 0.4932, 0.6347], ["Si", 0.1622, 0.8262, 0.6328], ["Si", 0.9983, 0.9998, 0.6307], ["Si", 0.1682, 0.3335, 0.6325], ["Si", 0.329, 0.6615, 0.6317], ["Si", 0.3298, 0.162, 0.6308], ["Si", 0.4974, 0.4964, 0.6294], ["Si", 0.6638, 0.8338, 0.6314], ["Si", 0.4996, 0.9996, 0.6293], ["Si", 0.6634, 0.3326, 0.6322], ["Si", 0.826, 0.6629, 0.6315], ["Si", 0.8328, 0.1655, 0.6319], ["C", 0.1615, 0.66, 0.6183], ["C", 0.3294, 0.9944, 0.617], ["C", 0.1654, 0.1662, 0.6171], ["C", 0.3319, 0.4989, 0.6163], ["C", 0.4956, 0.8301, 0.617], ["C", 0.4979, 0.3295, 0.6163], ["C", 0.6632, 0.6666, 0.6166], ["C", 0.8313, 0.9995, 0.6169], ["C", 0.6674, 0.1683, 0.6169], ["C", 0.8308, 0.4974, 0.6181], ["C", 0.9971, 0.8303, 0.6174], ["C", 0.999, 0.3313, 0.6183], ["Si", 0.1652, 0.665, 0.5742], ["Si", 0.3321, 0.9986, 0.5735], ["Si", 0.1664, 0.1669, 0.5736], ["Si", 0.3328, 0.4999, 0.5733], ["Si", 0.4989, 0.8323, 0.5734], ["Si", 0.4999, 0.3325, 0.5732], ["Si", 0.6664, 0.6671, 0.5734], ["Si", 0.833, 0.0001, 0.5735], ["Si", 0.6673, 0.1677, 0.5734], ["Si", 0.8332, 0.4995, 0.5741], ["Si", 0.9996, 0.8326, 0.5739], ["Si", 0.9999, 0.3333, 0.5743], ["C", 0.1667, 0.5, 0.5591], ["C", 0.3333, 0.8333, 0.5591], ["C", 0.1667, 1.0, 0.5591], ["C", 0.3333, 0.3333, 0.5591], ["C", 0.5, 0.6667, 0.5591], ["C", 0.5, 0.1667, 0.5591], ["C", 0.6667, 0.5, 0.5591], ["C", 0.8333, 0.8333, 0.5591], ["C", 0.6667, 1.0, 0.5591], ["C", 0.8333, 0.3333, 0.5591], ["C", 0.0, 0.6667, 0.5591], ["C", 0.0, 0.1667, 0.5591], ["Si", 0.1667, 0.5, 0.5155], ["Si", 0.3333, 0.8333, 0.5155], ["Si", 0.1667, 1.0, 0.5155], ["Si", 0.3333, 0.3333, 0.5155], ["Si", 0.5, 0.6667, 0.5155], ["Si", 0.5, 0.1667, 0.5155], ["Si", 0.6667, 0.5, 0.5155], ["Si", 0.8333, 0.8333, 0.5155], ["Si", 0.6667, 1.0, 0.5155], ["Si", 0.8333, 0.3333, 0.5155], ["Si", 0.0, 0.6667, 0.5155], ["Si", 0.0, 0.1667, 0.5155], ["C", 0.1667, 0.6667, 0.5009], ["C", 0.3333, 0.0, 0.5009], ["C", 0.1667, 0.1667, 0.5009], ["C", 0.3333, 0.5, 0.5009], ["C", 0.5, 0.8333, 0.5009], ["C", 0.5, 0.3333, 0.5009], ["C", 0.6667, 0.6667, 0.5009], ["C", 0.8333, 0.0, 0.5009], ["C", 0.6667, 0.1667, 0.5009], ["C", 0.8333, 0.5, 0.5009], ["C", 0.0, 0.8333, 0.5009], ["C", 0.0, 0.3333, 0.5009], ["Si", 0.1667, 0.6667, 0.4574], ["Si", 0.3333, 0.0, 0.4574], ["Si", 0.1667, 0.1667, 0.4574], ["Si", 0.3333, 0.5, 0.4574], ["Si", 0.5, 0.8333, 0.4574], ["Si", 0.5, 0.3333, 0.4574], ["Si", 0.6667, 0.6667, 0.4574], ["Si", 0.8333, 0.0, 0.4574], ["Si", 0.6667, 0.1667, 0.4574], ["Si", 0.8333, 0.5, 0.4574], ["Si", 0.0, 0.8333, 0.4574], ["Si", 0.0, 0.3333, 0.4574], ["C", 1.0, 0.5, 0.4431], ["C", 0.1667, 0.8333, 0.4431], ["C", 0.0, 0.0, 0.4431], ["C", 0.1667, 0.3333, 0.4431], ["C", 0.3333, 0.6667, 0.4431], ["C", 0.3333, 0.1667, 0.4431], ["C", 0.5, 0.5, 0.4431], ["C", 0.6667, 0.8333, 0.4431], ["C", 0.5, 1.0, 0.4431], ["C", 0.6667, 0.3333, 0.4431], ["C", 0.8333, 0.6667, 0.4431], ["C", 0.8333, 0.1667, 0.4431], ["Si", 1.0, 0.5, 0.3994], ["Si", 0.1667, 0.8333, 0.3994], ["Si", 0.0, 0.0, 0.3994], ["Si", 0.1667, 0.3333, 0.3994], ["Si", 0.3333, 0.6667, 0.3994], ["Si", 0.3333, 0.1667, 0.3994], ["Si", 0.5, 0.5, 0.3994], ["Si", 0.6667, 0.8333, 0.3994], ["Si", 0.5, 1.0, 0.3994], ["Si", 0.6667, 0.3333, 0.3994], ["Si", 0.8333, 0.6667, 0.3994], ["Si", 0.8333, 0.1667, 0.3994], ["C", 0.1667, 0.6667, 0.3849], ["C", 0.3333, 0.0, 0.3849], ["C", 0.1667, 0.1667, 0.3849], ["C", 0.3333, 0.5, 0.3849], ["C", 0.5, 0.8333, 0.3849], ["C", 0.5, 0.3333, 0.3849], ["C", 0.6667, 0.6667, 0.3849], ["C", 0.8333, 0.0, 0.3849], ["C", 0.6667, 0.1667, 0.3849], ["C", 0.8333, 0.5, 0.3849], ["C", 0.0, 0.8333, 0.3849], ["C", 0.0, 0.3333, 0.3849], ["H", 0.1667, 0.6667, 0.3602], ["H", 0.3333, 0.0, 0.3602], ["H", 0.1667, 0.1667, 0.3602], ["H", 0.3333, 0.5, 0.3602], ["H", 0.5, 0.8333, 0.3602], ["H", 0.5, 0.3333, 0.3602], ["H", 0.6667, 0.6667, 0.3602], ["H", 0.8333, 0.0, 0.3602], ["H", 0.6667, 0.1667, 0.3602], ["H", 0.8333, 0.5, 0.3602], ["H", 0.0, 0.8333, 0.3602], ["H", 0.0, 0.3333, 0.3602], ["Si", 0.0062, 0.5019, 0.0014], ["Si", 0.1746, 0.8347, 0.9994], ["Si", 0.0064, 0.0013, 0.9988], ["Si", 0.1655, 0.3289, 0.9993], ["Si", 0.3372, 0.6691, 0.9996], ["Si", 0.3366, 0.1692, 0.9996], ["Si", 0.5048, 0.504, 0.9996], ["Si", 0.6701, 0.836, 0.9995], ["Si", 0.5031, 0.0065, 0.001], ["Si", 0.6713, 0.3345, 0.9998], ["Si", 0.8352, 0.6696, 0.9998], ["Si", 0.8349, 0.1687, 0.0003], ["C", 0.1717, 0.6692, 0.0152], ["C", 0.3351, 0.0028, 0.0148], ["C", 0.1697, 0.1666, 0.0146], ["C", 0.3347, 0.4995, 0.013], ["C", 0.5033, 0.8368, 0.0138], ["C", 0.5035, 0.3361, 0.014], ["C", 0.6693, 0.6691, 0.0147], ["C", 0.8382, 0.0018, 0.0133], ["C", 0.67, 0.1692, 0.0155], ["C", 0.837, 0.503, 0.0137], ["C", 0.0044, 0.8339, 0.0137], ["C", 0.0024, 0.3333, 0.0153], ["Si", 0.1677, 0.6674, 0.0582], ["Si", 0.3332, 0.0005, 0.0581], ["Si", 0.167, 0.1665, 0.0579], ["Si", 0.3333, 0.4997, 0.0574], ["Si", 0.5005, 0.8339, 0.0577], ["Si", 0.5004, 0.3337, 0.0577], ["Si", 0.6671, 0.6669, 0.058], ["Si", 0.8345, 0.0003, 0.0574], ["Si", 0.6673, 0.1672, 0.0584], ["Si", 0.8338, 0.5006, 0.0577], ["Si", 0.0009, 0.8335, 0.0576], ["Si", 0.0005, 0.3331, 0.0582], ["C", 0.1667, 0.5, 0.0724], ["C", 0.3333, 0.8333, 0.0724], ["C", 0.1667, 1.0, 0.0724], ["C", 0.3333, 0.3333, 0.0724], ["C", 0.5, 0.6667, 0.0724], ["C", 0.5, 0.1667, 0.0724], ["C", 0.6667, 0.5, 0.0724], ["C", 0.8333, 0.8333, 0.0724], ["C", 0.6667, 1.0, 0.0724], ["C", 0.8333, 0.3333, 0.0724], ["C", 0.0, 0.6667, 0.0724], ["C", 0.0, 0.1667, 0.0724], ["Si", 0.1667, 0.5, 0.116], ["Si", 0.3333, 0.8333, 0.116], ["Si", 0.1667, 1.0, 0.116], ["Si", 0.3333, 0.3333, 0.116], ["Si", 0.5, 0.6667, 0.116], ["Si", 0.5, 0.1667, 0.116], ["Si", 0.6667, 0.5, 0.116], ["Si", 0.8333, 0.8333, 0.116], ["Si", 0.6667, 1.0, 0.116], ["Si", 0.8333, 0.3333, 0.116], ["Si", 0.0, 0.6667, 0.116], ["Si", 0.0, 0.1667, 0.116], ["C", 0.1667, 0.6667, 0.1306], ["C", 0.3333, 0.0, 0.1306], ["C", 0.1667, 0.1667, 0.1306], ["C", 0.3333, 0.5, 0.1306], ["C", 0.5, 0.8333, 0.1306], ["C", 0.5, 0.3333, 0.1306], ["C", 0.6667, 0.6667, 0.1306], ["C", 0.8333, 0.0, 0.1306], ["C", 0.6667, 0.1667, 0.1306], ["C", 0.8333, 0.5, 0.1306], ["C", 0.0, 0.8333, 0.1306], ["C", 0.0, 0.3333, 0.1306], ["Si", 0.1667, 0.6667, 0.1741], ["Si", 0.3333, 0.0, 0.1741], ["Si", 0.1667, 0.1667, 0.1741], ["Si", 0.3333, 0.5, 0.1741], ["Si", 0.5, 0.8333, 0.1741], ["Si", 0.5, 0.3333, 0.1741], ["Si", 0.6667, 0.6667, 0.1741], ["Si", 0.8333, 0.0, 0.1741], ["Si", 0.6667, 0.1667, 0.1741], ["Si", 0.8333, 0.5, 0.1741], ["Si", 0.0, 0.8333, 0.1741], ["Si", 0.0, 0.3333, 0.1741], ["C", 1.0, 0.5, 0.1885], ["C", 0.1667, 0.8333, 0.1885], ["C", 0.0, 0.0, 0.1885], ["C", 0.1667, 0.3333, 0.1885], ["C", 0.3333, 0.6667, 0.1885], ["C", 0.3333, 0.1667, 0.1885], ["C", 0.5, 0.5, 0.1885], ["C", 0.6667, 0.8333, 0.1885], ["C", 0.5, 1.0, 0.1885], ["C", 0.6667, 0.3333, 0.1885], ["C", 0.8333, 0.6667, 0.1885], ["C", 0.8333, 0.1667, 0.1885], ["Si", 1.0, 0.5, 0.2321], ["Si", 0.1667, 0.8333, 0.2321], ["Si", 0.0, 0.0, 0.2321], ["Si", 0.1667, 0.3333, 0.2321], ["Si", 0.3333, 0.6667, 0.2321], ["Si", 0.3333, 0.1667, 0.2321], ["Si", 0.5, 0.5, 0.2321], ["Si", 0.6667, 0.8333, 0.2321], ["Si", 0.5, 1.0, 0.2321], ["Si", 0.6667, 0.3333, 0.2321], ["Si", 0.8333, 0.6667, 0.2321], ["Si", 0.8333, 0.1667, 0.2321], ["C", 0.1667, 0.6667, 0.2466], ["C", 0.3333, 0.0, 0.2466], ["C", 0.1667, 0.1667, 0.2466], ["C", 0.3333, 0.5, 0.2466], ["C", 0.5, 0.8333, 0.2466], ["C", 0.5, 0.3333, 0.2466], ["C", 0.6667, 0.6667, 0.2466], ["C", 0.8333, 0.0, 0.2466], ["C", 0.6667, 0.1667, 0.2466], ["C", 0.8333, 0.5, 0.2466], ["C", 0.0, 0.8333, 0.2466], ["C", 0.0, 0.3333, 0.2466], ["H", 0.1667, 0.6667, 0.2713], ["H", 0.3333, 0.0, 0.2713], ["H", 0.1667, 0.1667, 0.2713], ["H", 0.3333, 0.5, 0.2713], ["H", 0.5, 0.8333, 0.2713], ["H", 0.5, 0.3333, 0.2713], ["H", 0.6667, 0.6667, 0.2713], ["H", 0.8333, 0.0, 0.2713], ["H", 0.6667, 0.1667, 0.2713], ["H", 0.8333, 0.5, 0.2713], ["H", 0.0, 0.8333, 0.2713], ["H", 0.0, 0.3333, 0.2713], ["O", 0.4983, 0.338, 0.7169], ["Hf", 0.931, 0.6671, 0.8273], ["N", 0.9829, 0.3461, 0.7375], ["N", 0.6675, 0.3284, 0.9603], ["O", 0.8864, 0.4932, 0.7908], ["O", 0.6595, 0.8581, 0.6686], ["Ti", 0.6286, 0.6538, 0.827], ["O", 0.1583, 0.4579, 0.7848], ["O", 0.5025, 0.0292, 0.9639], ["O", 0.5247, 0.7549, 0.8385], ["Hf", 0.6241, 0.9605, 0.8181], ["O", 0.9783, 0.4727, 0.6725], ["N", 0.8105, 0.6616, 0.671], ["Ti", 0.1083, 0.2829, 0.759], ["O", 0.5679, 0.9948, 0.914], ["O", 0.0253, 0.9969, 0.9608], ["O", 0.2656, 0.2623, 0.787], ["O", 0.4722, 0.5842, 0.7935], ["O", 0.703, 0.5247, 0.8205], ["Ti", 0.6947, 0.3344, 0.8025], ["Ti", 0.8436, 0.3553, 0.7061], ["O", 0.0824, 0.0611, 0.8316], ["Ti", 0.5028, 0.8627, 0.8842], ["Ti", 0.9185, 0.9657, 0.8017], ["Hf", 0.5598, 0.7141, 0.7547], ["O", 0.823, 0.1594, 0.6705], ["O", 0.855, 0.8148, 0.9054], ["Hf", 0.665, 0.6901, 0.9308], ["O", 0.9669, 0.8021, 0.7901], ["N", 0.1887, 0.8313, 0.9594], ["O", 0.9967, 0.9929, 0.6683], ["O", 0.6749, 0.0021, 0.8641], ["O", 0.0989, 0.6703, 0.7428], ["Ti", 0.0034, 0.3348, 0.9418], ["O", 0.422, 0.9284, 0.8441], ["O", 0.7242, 0.6639, 0.7586], ["O", 0.5591, 0.6011, 0.7165], ["O", 0.168, 0.0021, 0.9108], ["Hf", 0.4704, 0.1485, 0.6986], ["O", 0.311, 0.8352, 0.8997], ["O", 0.9981, 0.3933, 0.854], ["O", 0.498, 0.4893, 0.6668], ["N", 0.3393, 0.1768, 0.9589], ["O", 0.2565, 0.3252, 0.7321], ["Hf", 0.3492, 0.4874, 0.6982], ["Hf", 0.3377, 0.5047, 0.885], ["O", 0.9944, 0.091, 0.7689], ["Ti", 0.6891, 0.1862, 0.9349], ["O", 0.0345, 0.6606, 0.9113], ["Hf", 0.3123, 0.6131, 0.8158], ["Ti", 0.1791, 0.6529, 0.9388], ["O", 0.4561, 0.8292, 0.7828], ["O", 0.2634, 0.4174, 0.8413], ["O", 0.6698, 0.8264, 0.9621], ["O", 0.3366, 0.1524, 0.6678], ["Ti", 0.9709, 0.9253, 0.8686], ["O", 0.9729, 0.8372, 0.7259], ["Ti", 0.5266, 0.3439, 0.9381], ["Hf", 0.8763, 0.182, 0.8648], ["N", 0.0291, 0.5029, 0.9622], ["Ti", 0.9659, 0.4787, 0.8867], ["N", 0.1466, 0.8086, 0.6724], ["Hf", 0.5256, 0.0072, 0.7527], ["Hf", 0.6046, 0.3824, 0.8694], ["O", 0.1532, 0.4906, 0.9102], ["Ti", 0.029, 0.4993, 0.7635], ["Ti", 0.6676, 0.0089, 0.6921], ["O", 0.3861, 0.1024, 0.7464], ["O", 0.2885, 0.6518, 0.8624], ["O", 0.834, 0.685, 0.9613], ["N", 0.519, 0.2157, 0.9068], ["O", 0.4098, 0.2518, 0.845], ["O", 0.553, 0.3364, 0.7802], ["O", 0.986, 0.1029, 0.8844], ["N", 0.8288, 0.1806, 0.9609], ["N", 0.6611, 0.1628, 0.7184], ["Ti", 0.2422, 0.8032, 0.8559], ["O", 0.8444, 0.5301, 0.8668], ["O", 0.3079, 0.3283, 0.9072], ["Ti", 0.895, 0.6878, 0.7524], ["O", 0.6325, 0.9097, 0.7318], ["O", 0.1521, 0.6865, 0.8202], ["N", 0.8515, 0.2949, 0.9053], ["O", 0.5193, 0.0167, 0.6672], ["Ti", 0.4018, 0.2745, 0.7552], ["Ti", 0.1906, 0.1764, 0.9349], ["N", 0.1445, 0.2975, 0.9599], ["O", 0.7121, 0.8548, 0.7919], ["O", 0.323, 0.6502, 0.6702], ["O", 0.8516, 0.0927, 0.8209], ["O", 0.6353, 0.5021, 0.9102], ["N", 0.8149, 0.4977, 0.7237], ["O", 0.506, 0.6991, 0.9039], ["O", 0.078, 0.8281, 0.8582], ["O", 0.3412, 0.6295, 0.7291], ["O", 0.6369, 0.1305, 0.7894], ["Hf", 0.2331, 0.7245, 0.7051], ["O", 0.5217, 0.5142, 0.9614], ["Ti", 0.2564, 0.2425, 0.8287], ["Ti", 0.6699, 0.5178, 0.6987], ["Ti", 0.9852, 0.8292, 0.6849], ["N", 0.8305, 0.8037, 0.8408], ["O", 0.3353, 0.6725, 0.9618], ["O", 0.6568, 0.3348, 0.671], ["O", 0.6807, 0.2745, 0.8411], ["Hf", 0.3696, 0.0128, 0.928], ["Hf", 0.0142, 0.8189, 0.9339], ["O", 0.5323, 0.5335, 0.8602], ["O", 0.3833, 0.9164, 0.716], ["O", 0.1891, 0.3501, 0.6694]]}, "structure_after_r2scan": {"lattice_angstrom": [[9.228, 5.328, 0.0], [-9.228, 5.328, 0.0], [0.0, 0.0, 43.394]], "sites_fractional": [["Si", 0.994, 0.4937, 0.6345], ["Si", 0.1628, 0.827, 0.6326], ["Si", 0.9985, 0.0005, 0.6307], ["Si", 0.168, 0.3333, 0.6324], ["Si", 0.329, 0.6619, 0.6314], ["Si", 0.3299, 0.1626, 0.6306], ["Si", 0.4976, 0.4967, 0.6293], ["Si", 0.6639, 0.8345, 0.6315], ["Si", 0.4997, 0.9999, 0.6294], ["Si", 0.6635, 0.3328, 0.632], ["Si", 0.8256, 0.6631, 0.6316], ["Si", 0.833, 0.1659, 0.6316], ["C", 0.1616, 0.6604, 0.6182], ["C", 0.33, 0.9952, 0.617], ["C", 0.1653, 0.1662, 0.6171], ["C", 0.3321, 0.4991, 0.6164], ["C", 0.4957, 0.8305, 0.6171], ["C", 0.4979, 0.3298, 0.6164], ["C", 0.6631, 0.667, 0.6167], ["C", 0.8316, 0.9998, 0.6169], ["C", 0.6673, 0.1682, 0.6169], ["C", 0.8308, 0.4979, 0.6181], ["C", 0.9971, 0.8308, 0.6175], ["C", 0.9993, 0.3319, 0.6183], ["Si", 0.1652, 0.665, 0.5742], ["Si", 0.3323, 0.9986, 0.5735], ["Si", 0.1664, 0.1669, 0.5736], ["Si", 0.3329, 0.4999, 0.5733], ["Si", 0.4989, 0.8323, 0.5735], ["Si", 0.4999, 0.3325, 0.5732], ["Si", 0.6663, 0.6673, 0.5734], ["Si", 0.8331, 0.0001, 0.5735], ["Si", 0.6672, 0.1677, 0.5734], ["Si", 0.8331, 0.4995, 0.5741], ["Si", 0.9995, 0.8325, 0.5738], ["Si", 0.9999, 0.3332, 0.5742], ["C", 0.1667, 0.5, 0.5591], ["C", 0.3333, 0.8333, 0.5591], ["C", 0.1667, 1.0, 0.5591], ["C", 0.3333, 0.3333, 0.5591], ["C", 0.5, 0.6667, 0.5591], ["C", 0.5, 0.1667, 0.5591], ["C", 0.6667, 0.5, 0.5591], ["C", 0.8333, 0.8333, 0.5591], ["C", 0.6667, 1.0, 0.5591], ["C", 0.8333, 0.3333, 0.5591], ["C", 0.0, 0.6667, 0.5591], ["C", 0.0, 0.1667, 0.5591], ["Si", 0.1667, 0.5, 0.5155], ["Si", 0.3333, 0.8333, 0.5155], ["Si", 0.1667, 1.0, 0.5155], ["Si", 0.3333, 0.3333, 0.5155], ["Si", 0.5, 0.6667, 0.5155], ["Si", 0.5, 0.1667, 0.5155], ["Si", 0.6667, 0.5, 0.5155], ["Si", 0.8333, 0.8333, 0.5155], ["Si", 0.6667, 1.0, 0.5155], ["Si", 0.8333, 0.3333, 0.5155], ["Si", 0.0, 0.6667, 0.5155], ["Si", 0.0, 0.1667, 0.5155], ["C", 0.1667, 0.6667, 0.5009], ["C", 0.3333, 0.0, 0.5009], ["C", 0.1667, 0.1667, 0.5009], ["C", 0.3333, 0.5, 0.5009], ["C", 0.5, 0.8333, 0.5009], ["C", 0.5, 0.3333, 0.5009], ["C", 0.6667, 0.6667, 0.5009], ["C", 0.8333, 0.0, 0.5009], ["C", 0.6667, 0.1667, 0.5009], ["C", 0.8333, 0.5, 0.5009], ["C", 0.0, 0.8333, 0.5009], ["C", 0.0, 0.3333, 0.5009], ["Si", 0.1667, 0.6667, 0.4574], ["Si", 0.3333, 0.0, 0.4574], ["Si", 0.1667, 0.1667, 0.4574], ["Si", 0.3333, 0.5, 0.4574], ["Si", 0.5, 0.8333, 0.4574], ["Si", 0.5, 0.3333, 0.4574], ["Si", 0.6667, 0.6667, 0.4574], ["Si", 0.8333, 0.0, 0.4574], ["Si", 0.6667, 0.1667, 0.4574], ["Si", 0.8333, 0.5, 0.4574], ["Si", 0.0, 0.8333, 0.4574], ["Si", 0.0, 0.3333, 0.4574], ["C", 1.0, 0.5, 0.4431], ["C", 0.1667, 0.8333, 0.4431], ["C", 0.0, 0.0, 0.4431], ["C", 0.1667, 0.3333, 0.4431], ["C", 0.3333, 0.6667, 0.4431], ["C", 0.3333, 0.1667, 0.4431], ["C", 0.5, 0.5, 0.4431], ["C", 0.6667, 0.8333, 0.4431], ["C", 0.5, 1.0, 0.4431], ["C", 0.6667, 0.3333, 0.4431], ["C", 0.8333, 0.6667, 0.4431], ["C", 0.8333, 0.1667, 0.4431], ["Si", 1.0, 0.5, 0.3994], ["Si", 0.1667, 0.8333, 0.3994], ["Si", 0.0, 0.0, 0.3994], ["Si", 0.1667, 0.3333, 0.3994], ["Si", 0.3333, 0.6667, 0.3994], ["Si", 0.3333, 0.1667, 0.3994], ["Si", 0.5, 0.5, 0.3994], ["Si", 0.6667, 0.8333, 0.3994], ["Si", 0.5, 1.0, 0.3994], ["Si", 0.6667, 0.3333, 0.3994], ["Si", 0.8333, 0.6667, 0.3994], ["Si", 0.8333, 0.1667, 0.3994], ["C", 0.1667, 0.6667, 0.3849], ["C", 0.3333, 0.0, 0.3849], ["C", 0.1667, 0.1667, 0.3849], ["C", 0.3333, 0.5, 0.3849], ["C", 0.5, 0.8333, 0.3849], ["C", 0.5, 0.3333, 0.3849], ["C", 0.6667, 0.6667, 0.3849], ["C", 0.8333, 0.0, 0.3849], ["C", 0.6667, 0.1667, 0.3849], ["C", 0.8333, 0.5, 0.3849], ["C", 0.0, 0.8333, 0.3849], ["C", 0.0, 0.3333, 0.3849], ["H", 0.1667, 0.6667, 0.3602], ["H", 0.3333, 0.0, 0.3602], ["H", 0.1667, 0.1667, 0.3602], ["H", 0.3333, 0.5, 0.3602], ["H", 0.5, 0.8333, 0.3602], ["H", 0.5, 0.3333, 0.3602], ["H", 0.6667, 0.6667, 0.3602], ["H", 0.8333, 0.0, 0.3602], ["H", 0.6667, 0.1667, 0.3602], ["H", 0.8333, 0.5, 0.3602], ["H", 0.0, 0.8333, 0.3602], ["H", 0.0, 0.3333, 0.3602], ["Si", 0.0047, 0.5012, 0.0014], ["Si", 0.1728, 0.8339, 0.9995], ["Si", 0.0048, 0.0007, 0.9991], ["Si", 0.1638, 0.3281, 0.9994], ["Si", 0.3359, 0.6686, 0.9996], ["Si", 0.3355, 0.1691, 0.9998], ["Si", 0.5036, 0.5039, 0.9998], ["Si", 0.6682, 0.8353, 0.9996], ["Si", 0.5015, 0.0055, 0.001], ["Si", 0.6699, 0.3341, 1.0], ["Si", 0.8335, 0.6694, 0.9999], ["Si", 0.8331, 0.1682, 0.0004], ["C", 0.1705, 0.6685, 0.0152], ["C", 0.334, 0.0023, 0.0147], ["C", 0.1686, 0.1661, 0.0146], ["C", 0.3336, 0.4992, 0.0129], ["C", 0.502, 0.8365, 0.0138], ["C", 0.5025, 0.336, 0.014], ["C", 0.668, 0.6689, 0.0148], ["C", 0.8369, 0.0013, 0.0132], ["C", 0.6683, 0.1684, 0.0155], ["C", 0.8359, 0.5029, 0.0137], ["C", 0.003, 0.8334, 0.0137], ["C", 0.001, 0.3329, 0.0153], ["Si", 0.1674, 0.6672, 0.0582], ["Si", 0.3329, 0.0003, 0.058], ["Si", 0.1669, 0.1664, 0.0579], ["Si", 0.333, 0.4995, 0.0574], ["Si", 0.5002, 0.8338, 0.0577], ["Si", 0.5002, 0.3336, 0.0578], ["Si", 0.6669, 0.6669, 0.058], ["Si", 0.8341, 0.0002, 0.0575], ["Si", 0.6669, 0.167, 0.0584], ["Si", 0.8336, 0.5005, 0.0578], ["Si", 0.0006, 0.8333, 0.0576], ["Si", 0.0002, 0.3329, 0.0583], ["C", 0.1667, 0.5, 0.0724], ["C", 0.3333, 0.8333, 0.0724], ["C", 0.1667, 1.0, 0.0724], ["C", 0.3333, 0.3333, 0.0724], ["C", 0.5, 0.6667, 0.0724], ["C", 0.5, 0.1667, 0.0724], ["C", 0.6667, 0.5, 0.0724], ["C", 0.8333, 0.8333, 0.0724], ["C", 0.6667, 1.0, 0.0724], ["C", 0.8333, 0.3333, 0.0724], ["C", 0.0, 0.6667, 0.0724], ["C", 0.0, 0.1667, 0.0724], ["Si", 0.1667, 0.5, 0.116], ["Si", 0.3333, 0.8333, 0.116], ["Si", 0.1667, 1.0, 0.116], ["Si", 0.3333, 0.3333, 0.116], ["Si", 0.5, 0.6667, 0.116], ["Si", 0.5, 0.1667, 0.116], ["Si", 0.6667, 0.5, 0.116], ["Si", 0.8333, 0.8333, 0.116], ["Si", 0.6667, 1.0, 0.116], ["Si", 0.8333, 0.3333, 0.116], ["Si", 0.0, 0.6667, 0.116], ["Si", 0.0, 0.1667, 0.116], ["C", 0.1667, 0.6667, 0.1306], ["C", 0.3333, 0.0, 0.1306], ["C", 0.1667, 0.1667, 0.1306], ["C", 0.3333, 0.5, 0.1306], ["C", 0.5, 0.8333, 0.1306], ["C", 0.5, 0.3333, 0.1306], ["C", 0.6667, 0.6667, 0.1306], ["C", 0.8333, 0.0, 0.1306], ["C", 0.6667, 0.1667, 0.1306], ["C", 0.8333, 0.5, 0.1306], ["C", 0.0, 0.8333, 0.1306], ["C", 0.0, 0.3333, 0.1306], ["Si", 0.1667, 0.6667, 0.1741], ["Si", 0.3333, 0.0, 0.1741], ["Si", 0.1667, 0.1667, 0.1741], ["Si", 0.3333, 0.5, 0.1741], ["Si", 0.5, 0.8333, 0.1741], ["Si", 0.5, 0.3333, 0.1741], ["Si", 0.6667, 0.6667, 0.1741], ["Si", 0.8333, 0.0, 0.1741], ["Si", 0.6667, 0.1667, 0.1741], ["Si", 0.8333, 0.5, 0.1741], ["Si", 0.0, 0.8333, 0.1741], ["Si", 0.0, 0.3333, 0.1741], ["C", 1.0, 0.5, 0.1885], ["C", 0.1667, 0.8333, 0.1885], ["C", 0.0, 0.0, 0.1885], ["C", 0.1667, 0.3333, 0.1885], ["C", 0.3333, 0.6667, 0.1885], ["C", 0.3333, 0.1667, 0.1885], ["C", 0.5, 0.5, 0.1885], ["C", 0.6667, 0.8333, 0.1885], ["C", 0.5, 1.0, 0.1885], ["C", 0.6667, 0.3333, 0.1885], ["C", 0.8333, 0.6667, 0.1885], ["C", 0.8333, 0.1667, 0.1885], ["Si", 1.0, 0.5, 0.2321], ["Si", 0.1667, 0.8333, 0.2321], ["Si", 0.0, 0.0, 0.2321], ["Si", 0.1667, 0.3333, 0.2321], ["Si", 0.3333, 0.6667, 0.2321], ["Si", 0.3333, 0.1667, 0.2321], ["Si", 0.5, 0.5, 0.2321], ["Si", 0.6667, 0.8333, 0.2321], ["Si", 0.5, 1.0, 0.2321], ["Si", 0.6667, 0.3333, 0.2321], ["Si", 0.8333, 0.6667, 0.2321], ["Si", 0.8333, 0.1667, 0.2321], ["C", 0.1667, 0.6667, 0.2466], ["C", 0.3333, 0.0, 0.2466], ["C", 0.1667, 0.1667, 0.2466], ["C", 0.3333, 0.5, 0.2466], ["C", 0.5, 0.8333, 0.2466], ["C", 0.5, 0.3333, 0.2466], ["C", 0.6667, 0.6667, 0.2466], ["C", 0.8333, 0.0, 0.2466], ["C", 0.6667, 0.1667, 0.2466], ["C", 0.8333, 0.5, 0.2466], ["C", 0.0, 0.8333, 0.2466], ["C", 0.0, 0.3333, 0.2466], ["H", 0.1667, 0.6667, 0.2713], ["H", 0.3333, 0.0, 0.2713], ["H", 0.1667, 0.1667, 0.2713], ["H", 0.3333, 0.5, 0.2713], ["H", 0.5, 0.8333, 0.2713], ["H", 0.5, 0.3333, 0.2713], ["H", 0.6667, 0.6667, 0.2713], ["H", 0.8333, 0.0, 0.2713], ["H", 0.6667, 0.1667, 0.2713], ["H", 0.8333, 0.5, 0.2713], ["H", 0.0, 0.8333, 0.2713], ["H", 0.0, 0.3333, 0.2713], ["O", 0.4955, 0.3368, 0.7168], ["Hf", 0.9234, 0.6641, 0.8273], ["N", 0.9782, 0.3434, 0.7371], ["N", 0.6649, 0.3262, 0.9603], ["O", 0.8809, 0.4878, 0.7913], ["O", 0.6608, 0.8593, 0.6689], ["Ti", 0.6223, 0.6514, 0.8265], ["O", 0.1526, 0.4552, 0.7839], ["O", 0.5003, 0.0284, 0.9637], ["O", 0.5166, 0.7517, 0.8384], ["Hf", 0.6177, 0.9573, 0.8177], ["O", 0.9782, 0.476, 0.6726], ["N", 0.8113, 0.6622, 0.6714], ["Ti", 0.1036, 0.2818, 0.758], ["O", 0.5602, 0.9947, 0.9134], ["O", 0.0245, 0.9967, 0.9611], ["O", 0.2613, 0.261, 0.7866], ["O", 0.4672, 0.5841, 0.7929], ["O", 0.6979, 0.5271, 0.8197], ["Ti", 0.689, 0.3293, 0.8018], ["Ti", 0.8374, 0.3535, 0.7048], ["O", 0.0757, 0.0592, 0.8311], ["Ti", 0.4951, 0.8596, 0.8839], ["Ti", 0.9132, 0.965, 0.8013], ["Hf", 0.5555, 0.7139, 0.7538], ["O", 0.8231, 0.1622, 0.6703], ["O", 0.8501, 0.8136, 0.9056], ["Hf", 0.6601, 0.6891, 0.9309], ["O", 0.9608, 0.7994, 0.7903], ["N", 0.1845, 0.8289, 0.9593], ["O", 0.9965, 0.9932, 0.6684], ["O", 0.6674, 0.9996, 0.8638], ["O", 0.0955, 0.6662, 0.7426], ["Ti", 0.0002, 0.334, 0.9415], ["O", 0.4155, 0.9267, 0.8437], ["O", 0.7266, 0.672, 0.7567], ["O", 0.5553, 0.5979, 0.7167], ["O", 0.1654, 0.0019, 0.9113], ["Hf", 0.4668, 0.1463, 0.6983], ["O", 0.3047, 0.8336, 0.8992], ["O", 0.9911, 0.3905, 0.8541], ["O", 0.4988, 0.4896, 0.6668], ["N", 0.3381, 0.1769, 0.9589], ["O", 0.2543, 0.3274, 0.7318], ["Hf", 0.348, 0.488, 0.6974], ["Hf", 0.3326, 0.5029, 0.8846], ["O", 0.9889, 0.0902, 0.7686], ["Ti", 0.6863, 0.1842, 0.9351], ["O", 0.0291, 0.659, 0.9115], ["Hf", 0.3075, 0.6124, 0.8152], ["Ti", 0.1755, 0.6514, 0.939], ["O", 0.4509, 0.8286, 0.7828], ["O", 0.2579, 0.4174, 0.8406], ["O", 0.6666, 0.8255, 0.9621], ["O", 0.3347, 0.1531, 0.6678], ["Ti", 0.9626, 0.9222, 0.8686], ["O", 0.9803, 0.8405, 0.7258], ["Ti", 0.5266, 0.3443, 0.9381], ["Hf", 0.8693, 0.1794, 0.8645], ["N", 0.0255, 0.5001, 0.9621], ["Ti", 0.9595, 0.4762, 0.8868], ["N", 0.1471, 0.8095, 0.6723], ["Hf", 0.52, 0.0059, 0.7524], ["Hf", 0.5958, 0.3796, 0.8695], ["O", 0.1462, 0.4895, 0.91], ["Ti", 0.0223, 0.4955, 0.7633], ["Ti", 0.67, 0.0117, 0.692], ["O", 0.3827, 0.1025, 0.7464], ["O", 0.2832, 0.6518, 0.8622], ["O", 0.8311, 0.6842, 0.9614], ["N", 0.5139, 0.216, 0.9068], ["O", 0.4008, 0.2504, 0.8453], ["O", 0.5474, 0.3351, 0.7804], ["O", 0.9775, 0.1002, 0.884], ["N", 0.8256, 0.1811, 0.9609], ["N", 0.6587, 0.1623, 0.7185], ["Ti", 0.2352, 0.8019, 0.8555], ["O", 0.8376, 0.5278, 0.8667], ["O", 0.299, 0.3275, 0.9071], ["Ti", 0.8954, 0.6906, 0.7519], ["O", 0.6287, 0.9099, 0.7319], ["O", 0.1457, 0.6844, 0.8201], ["N", 0.8458, 0.2928, 0.9054], ["O", 0.5187, 0.0156, 0.6675], ["Ti", 0.398, 0.2748, 0.7548], ["Ti", 0.1886, 0.1746, 0.9356], ["N", 0.1383, 0.2945, 0.9599], ["O", 0.7067, 0.8512, 0.7923], ["O", 0.3216, 0.65, 0.6701], ["O", 0.8449, 0.0896, 0.8208], ["O", 0.629, 0.5011, 0.9098], ["N", 0.8094, 0.4946, 0.7239], ["O", 0.5001, 0.6973, 0.9037], ["O", 0.0697, 0.8252, 0.8582], ["O", 0.3405, 0.6304, 0.729], ["O", 0.633, 0.1287, 0.7894], ["Hf", 0.2308, 0.7231, 0.7047], ["O", 0.5203, 0.5131, 0.9616], ["Ti", 0.2488, 0.2415, 0.8282], ["Ti", 0.6681, 0.518, 0.6985], ["Ti", 0.9866, 0.8306, 0.6847], ["N", 0.822, 0.8021, 0.8412], ["O", 0.3314, 0.6716, 0.9618], ["O", 0.6578, 0.3354, 0.6712], ["O", 0.6732, 0.2747, 0.8408], ["Hf", 0.3659, 0.0113, 0.9281], ["Hf", 0.0095, 0.8173, 0.9341], ["O", 0.525, 0.5313, 0.8598], ["O", 0.3783, 0.9161, 0.716], ["O", 0.1883, 0.3491, 0.6694]]}, "definitions": "The barrier for holes is the channel's valence edge less the insulator's, and that for electrons is the insulator's conduction edge less the channel's. By our own rule, the glass's valence edge passes over one filled level for every 20 anions, which in oxides usually puts it 0.2 to 0.7 eV under the highest, and with nitrogen can put it further. Its conduction edge passes over up to as many empty levels that are spread over fewer than ten atoms.", "run_times": ["r²SCAN and HSE06 on the channel's crystal (8 atoms): 8 s on 16 vCPUs (Intel Xeon).", "melt, quench and vibrations of the glass with PET-MAD, 6 runs (104 atoms): 2,111 to 2,262 s each on 4 vCPUs (AMD EPYC).", "r²SCAN relaxation of the glass in the DFT code, 6 runs (104 atoms): 177 to 877 s each on 16 vCPUs (AMD EPYC, Intel Xeon).", "levels of the glass in the DFT code, once with HSE06 and twice with dielectric-dependent PBE0, 6 runs (104 atoms): 385 to 1,168 s each on 16 vCPUs (AMD EPYC, Intel Xeon).", "melt and quench of the insulator on the channel with PET-MAD, 10 runs (278 atoms): 1,359 to 2,768 s each on 16 vCPUs (AMD EPYC).", "r²SCAN relaxation of the stack in the DFT code, 10 runs (374 atoms): 246 to 923 s each on 16 vCPUs (AMD EPYC, Intel Xeon)."]}